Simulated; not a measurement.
{"formula": "Y4Ag3Au", "space_group": "P4/mmm", "property": "relaxed structure and formation energy", "method": {"name": "r²SCAN", "program": "dft", "known_error": "On alloys and other crystals with few anions or none in our tests, it missed measured formation enthalpies by 0.05 eV per atom and volumes by 1.5% on average. Its competing phases and elements may have used any of our builds. Put on one zero, their energies agreed within 0.13 meV per atom in nine of ten, but about one magnetic run in fifty ended in another state."}, "notes": ["A learned potential took the relaxation's first steps, and DFT finished it. No distortion of lower symmetry was looked for, except any that an order of spins or orbitals brings, so the crystal may be unstable against one.", "The values with spin–orbit coupling rest on a further run, with no atom moved. All the others leave it out.", "The hull is built from a list of measured and predicted phases of these elements, in the same method. Most of those were relaxed by a learned potential and then loosely by DFT, which in a few left the potential's cell as it was.", "In our tests the cohesive energies of 22 transition metals missed by 0.4 eV per atom on average, and a compound carries its elements' errors in proportion.", "The states at the Fermi level are averaged over about 0.1 eV.", "A label such as Y1 counts that element's sites, in the structure's order.", "The formation energy is relative to hcp Y (ferromagnetic in r²SCAN, unlike the real metal; the moments lower that metal by about 40 meV per Y atom), fcc Ag and fcc Au.", "Our list of phases has no other structure of this formula, so none was compared."], "values": {"formation_energy_eV_per_atom": -0.475, "energy_above_hull_meV_per_atom": 6, "cohesive_energy_eV_per_atom": 4.04, "band_gap_eV": 0.0, "states_at_fermi_level_per_eV_per_atom": 0.54, "unenhanced_sommerfeld_coefficient_mJ_per_K2_per_mol_of_atoms": 1.28, "density_g_per_cm3": 7.7, "volume_Å3_per_atom": 23.62, "magnetic_order": "none", "formation_energy_with_spin_orbit_eV_per_atom": -0.484, "band_gap_with_spin_orbit_eV": 0.0, "states_at_fermi_level_with_spin_orbit_per_eV_per_atom": 0.54, "dimensions_of_bonding": 3, "is_polar": false, "nearest_neighbours_Å": {"Y–Au": 3.1, "Y–Ag": 3.13}, "neighbours": {"Y1": "8 Ag (4 at 3.13 and 4 at 3.14 Å) and 6 Y (4 at 3.61 and 2 at 3.65 Å)", "Y2": "4 Au at 3.10 Å, 4 Ag at 3.16 Å and 6 Y (1 at 3.51, 4 at 3.61 and 1 at 3.65 Å)", "Ag1": "8 Y at 3.14 Å and 6 Ag (4 at 3.61 and 2 at 3.62 Å)", "Ag2": "8 Y (4 at 3.13 and 4 at 3.16 Å), 1 Au at 3.61 Å and 5 Ag (4 at 3.61 and 1 at 3.62 Å)", "Au": "8 Y at 3.10 Å, 2 Ag at 3.61 Å and 4 Au at 3.61 Å"}, "lowest_mixture_of_other_formulas": [{"formula": "YAg", "space_group": "Pm-3m", "share_of_atoms": 0.75, "formation_energy_eV_per_atom": -0.323, "structure_is_from": "the Materials Project"}, {"formula": "YAu", "space_group": "Cmcm", "share_of_atoms": 0.25, "formation_energy_eV_per_atom": -0.957, "structure_is_from": "the Materials Project"}], "energy_above_that_mixture_meV_per_atom": 6}, "structure": {"cell": {"a": 3.614, "c": 14.469}, "sites": [["Y", "2g", 0, 0, 0.126], ["Y", "2g", 0, 0, 0.3786], ["Ag", "1c", 0.5, 0.5, 0], ["Ag", "2h", 0.5, 0.5, 0.2504], ["Au", "1d", 0.5, 0.5, 0.5]], "relaxed_in": "r²SCAN", "before_relaxation": {"source": "a calculated one from the Alexandria database", "space_group": "P4/mmm", "cell": {"a": 3.633, "c": 14.564}, "sites": [["Y", "2g", 0, 0, 0.126], ["Y", "2g", 0, 0, 0.3783], ["Ag", "1c", 0.5, 0.5, 0], ["Ag", "2h", 0.5, 0.5, 0.2502], ["Au", "1d", 0.5, 0.5, 0.5]]}}, "notes_on_the_results": {"notes": ["The relaxed crystal is itself among the listed phases, one from Alexandria.", "No lower state came from starting with parallel or opposed spins."]}, "run_times": {"relaxation_and_ground_state": ["The learned potential PET-MAD, first guess at the structure, which DFT may not use (8 atoms): 10 s on 4 vCPUs (AMD EPYC).", "r²SCAN single point, 12 runs: from 7 s (8 atoms, 196 k-points, light settings) to 46 s (16 atoms, 100 k-points, spin-polarised, light settings) on 4 vCPUs (AMD EPYC), summing to 3.8 min.", "r²SCAN relaxation (8 atoms, 200 k-points, 4 steps): 14 s on 4 vCPUs (AMD EPYC).", "r²SCAN relaxation (8 atoms, 484 k-points, 4 steps): 13 s on 16 vCPUs (AMD EPYC).", "r²SCAN single point with band energies (8 atoms, 256 k-points, bands at 141 k-points): 6 s on 16 vCPUs (AMD EPYC).", "r²SCAN single point with density of states (8 atoms, 98 k-points, 784-point k-mesh for the density of states): 19 s on 4 vCPUs (AMD EPYC).", "r²SCAN+SOC single point with density of states (8 atoms, 98 k-points, 784-point k-mesh for the density of states): 20 s on 16 vCPUs (AMD EPYC).", "Together these used 28 vCPU-minutes."]}}